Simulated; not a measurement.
{"formula": "C14H18O4", "space_group": "P2_1", "property": "orbital make-up of the electronic states", "method": {"name": "r²SCAN+rVV10, with Löwdin's projections of the states", "program": "our DFT code", "known_error": "In our tests on 61 crystals, our DFT code and VASP agreed within 0.05 eV on a centre and 1 point on a share nine times in ten, but another choice of orbitals often changes a share by 10 to 60% of itself, and typically moves a centre by 0.1 eV, or by 0.3 for an early metal's d and 0.7 for a metal's p."}, "notes": ["Our DFT code projects the states on free atoms' orbitals, made orthogonal by Löwdin's method, and our own script averages over energy, so counts and shares are approximate.", "A shell's centre is the mean energy of the middle 80% of its filled states, over all its element's atoms, and its marks are the means around their 10% and 90% points. Its count includes its share of the bonds, so a formally empty shell has one too.", "What a shell has below the lowest energy that is counted, as in the 2s bands of N, O and F, is left out, so its count can be short.", "Energies are from the valence-band top, and states are counted down to −12 eV. A shell may have gaps between its marks, so its centre is a mean and needn't be a level. Weight in a distant band can pull a mark far out, and the centre too.", "The shares of the highest filled and the lowest empty state are means over any states that are degenerate with them. Those within 0.3 eV can differ, since a flatter band nearby can outweigh that state.", "The rest of the states lies in shells that aren't named, such as most elements' outer s, or in no orbital, as between the atoms.", "The remaining notes are on the crystal's structure and ground state.", "In a crystal of molecules, the gap in r²SCAN+rVV10 was typically 35 to 45% narrower than by G₀W₀ in our tests."], "structure": {"cell": {"a": 8.07, "b": 9.519, "c": 8.171, "beta": 100.89}, "sites": [["C", "2a", 0.0288, 0, 0.1954], ["C", "2a", 0.0556, 0.9295, 0.9102], ["C", "2a", 0.0593, 0.6859, 0.482], ["C", "2a", 0.0768, 0.5459, 0.0951], ["C", "2a", 0.1337, 0.5347, 0.9268], ["C", "2a", 0.133, 0.9151, 0.0955], ["C", "2a", 0.1863, 0.9484, 0.8046], ["C", "2a", 0.1892, 0.8684, 0.6621], ["C", "2a", 0.3154, 0.0473, 0.8512], ["C", "2a", 0.3219, 0.8778, 0.5746], ["C", "2a", 0.3881, 0.3818, 0.5619], ["C", "2a", 0.4413, 0.1994, 0.0738], ["C", "2a", 0.4492, 0.0604, 0.7674], ["C", "2a", 0.4519, 0.9726, 0.6308], ["H", "2a", -0.01, 0.8294, 0.8769], ["H", "2a", 0.014, 0.9469, 0.31], ["H", "2a", 0.0159, 0.6472, 0.1035], ["H", "2a", 0.0602, 0.1298, 0.5381], ["H", "2a", 0.0733, 0.7397, 0.3675], ["H", "2a", 0.1013, 0.096, 0.233], ["H", "2a", 0.18, 0.5361, 0.2017], ["H", "2a", 0.1643, 0.6125, 0.5154], ["H", "2a", 0.1933, 0.6311, 0.8951], ["H", "2a", 0.2249, 0.4489, 0.9302], ["H", "2a", 0.2644, 0.4016, 0.5921], ["H", "2a", 0.3223, 0.8152, 0.4645], ["H", "2a", 0.3897, 0.2762, 0.5092], ["H", "2a", 0.3974, 0.2566, 0.1727], ["H", "2a", 0.4623, 0.6235, 0.8719], ["H", "2a", 0.449, 0.6345, 0.1947], ["H", "2a", 0.495, 0.2734, 0.9959], ["H", "2a", 0.486, 0.3891, 0.6739], ["O", "2a", 0.0537, 0.7827, 0.6138], ["O", "2a", 0.2552, 0.8439, 0.1517], ["O", "2a", 0.297, 0.1283, 0.9839], ["O", "2a", 0.4106, 0.4859, 0.4422]], "relaxed_in": "r²SCAN+rVV10", "starting_structure": "a measured one from the Crystallography Open Database"}, "values": {"filled_shells": {"C 2p": {"electrons_per_atom": 2.7, "centre_eV": -5.38, "lower_mark_eV": -8.9, "upper_mark_eV": -1.8}, "H 1s": {"electrons_per_atom": 0.7, "centre_eV": -5.46, "lower_mark_eV": -9.1, "upper_mark_eV": -3.0}, "O 2p": {"electrons_per_atom": 4.3, "centre_eV": -4.61, "lower_mark_eV": -8.1, "upper_mark_eV": -1.0}}, "shares_within_0.3_eV_of_the_valence_band_top_percent": {"C 2p": 68, "O 2p": 27, "H 1s": 3, "the rest": 2}, "shares_within_0.3_eV_of_the_conduction_band_bottom_percent": {"C 2p": 55, "O 2p": 24, "H 1s": 14, "the rest": 7}, "shares_of_the_highest_filled_state_percent": {"C 2p": 67, "O 2p": 28, "H 1s": 3, "the rest": 2}, "shares_of_the_lowest_empty_state_percent": {"C 2p": 51, "O 2p": 23, "H 1s": 18, "the rest": 8}}, "ground_state": {"method": "r²SCAN+rVV10", "program": "our DFT code", "energy_above_hull_meV_per_atom": 200, "magnetic_order": "none"}, "notes_on_the_results": {"notes": ["The remaining notes are on the crystal's structure and ground state.", "Its volume ends 5% smaller than in the measured structure from which it began. The calculation leaves out thermal and zero-point expansion."]}, "run_times": {"this_property": ["Our DFT code, r²SCAN+rVV10 single point with density of states (72 atoms, 36 k-points, 294-point k-mesh for the density of states): 3.3 min on 16 vCPUs (AMD EPYC)."]}}